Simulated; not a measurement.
{"formula": "SrIrSiO6", "space_group": "P312", "property": "magnetic ground state among collinear orders", "method": {"name": "r²SCAN", "program": "dft", "known_error": "On insulators without a U in our tests, it told rightly whether a magnet has a net moment or is an antiferromagnet in 124 of 135, missed measured ordered moments by 0.4 μB on average, and gave an order to 9 of 22 that really have none. Its competing phases and elements may have used any of our builds. Put on one zero, their energies agreed within 0.13 meV per atom in nine of ten, but about one magnetic run in fifty ended in another state."}, "notes": ["The moments are spins alone, and a site's is that within a sphere whose radius is about 0.4 of its atom's shortest bond. That holds only a third to three quarters of a 4d or 5d ion's spin.", "The values with spin–orbit coupling rest on a further run, with no atom moved and the spins started along c. All the others leave it out.", "The magnetic orders were compared without spin–orbit coupling, which is strong on Ir, and can change which is lowest."], "caution": "Some of these results are doubtful; see the notes after them.", "structure": {"cell": {"a": 4.951, "c": 5.405}, "sites": [["Sr", "1a", 0, 0, 0], ["Ir", "1d", "1/3", "2/3", 0.5], ["Si", "1f", "2/3", "1/3", 0.5], ["O", "6l", 0.386, 0.0212, 0.3124]], "relaxed_in": "r²SCAN", "starting_structure": "a calculated one from the Alexandria database"}, "values": {"magnetic_order": "antiferromagnetic", "kind_of_order_is_decided_in_this_method": true, "net_moment_μB_per_formula_unit": 0.0, "site_moments_μB": {"Ir": [1.08, -1.08], "O": [0.17, -0.17]}, "with_spin_orbit": {"sizes_of_spin_moments_μB": {"Ir": 0.99, "O": 0.16}}, "without_it_on_the_same_k_points": {"sizes_of_spin_moments_μB": {"Ir": 1.08, "O": 0.17}}, "list_of_orders": [{"order": "spins opposed in 2/3 of the Ir–Ir pairs at 4.95 Å and half at 5.40 Å", "energy_meV_per_magnetic_atom": -60}, {"order": "the ground state's order (spins opposed in 2/3 of the Ir–Ir pairs at 4.95 Å and none at 5.40 Å)", "energy_meV_per_magnetic_atom": -59}, {"order": "spins opposed in 2/3 of the Ir–Ir pairs at 4.95 Å and all at 5.40 Å", "energy_meV_per_magnetic_atom": -59}, {"order": "spins opposed in none of the Ir–Ir pairs at 4.95 Å and all at 5.40 Å", "energy_meV_per_magnetic_atom": -3.1}, {"order": "parallel spins", "energy_meV_per_magnetic_atom": 0}]}, "ground_state": {"method": "r²SCAN", "program": "dft", "energy_above_hull_meV_per_atom": 76}, "notes_on_the_results": {"notes": ["By their coarse meshes of k-points, the list's energies can be several meV off.", "Spins are opposed in 2/3 of the Ir–Ir pairs at 4.95 Å and in none at 5.40 Å. The spins form alternating (100) layers, 4.3 Å apart.", "This is the lowest state found from six collinear starts. The list's distances and energies, per Ir, are from rougher runs with fewer k-points, on the structure relaxed from parallel spins. With the two compared states relaxed and with the full k-points, this state lies 61 meV per Ir below parallel spins. The order that is lowest in the list has no final run to set against this one, so the pattern of the opposed spins is in doubt. The list leaves out the state without moments, which lies at +384. In the list, the states at −3.1 and 0 are metals.", "Without a U, the gap in r²SCAN of a compound with moments on an open d shell can be several times too narrow."]}}